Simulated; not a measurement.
{"formula": "LuBi3O6", "space_group": "R-3", "property": "Bader charges", "method": {"name": "r²SCAN, with Bader's analysis of the density", "program": "our DFT code", "known_error": "In our tests on over 100 crystals, our DFT code's and VASP's mean charges of an element differed by 0.01 e in the median, and by about 0.3 e at most, in perchlorates, where our DFT code's match a calculation with all the electrons."}, "notes": ["Sites are numbered by element in the order of the structure's list, and are given only where an element's atoms differ by 0.05 e or more.", "A Bader charge is not an oxidation state: in a salt it's usually smaller, and in an alloy it also counts how the atoms share the space.", "Our own script averages the atoms' charges, and gives any maximum of the density on a bond between two like atoms of a non-metal or metalloid to those atoms.", "The values leave out spin–orbit coupling.", "The remaining notes are on the crystal's structure and ground state.", "With spin–orbit coupling a gap in r²SCAN is usually too narrow, so it needn't be nearer the real one than the gap without."], "values": {"mean_charges_e": {"Lu": 2.2, "Bi": 1.89, "O": -1.31}, "charges_of_unlike_sites_e": {"Lu1": 2.16, "Lu2": 2.23}, "mean_basin_volumes_Å3": {"Lu": 11.8, "Bi": 20.6, "O": 15.9}}, "structure": {"cell": {"a": 10.336, "c": 10.951}, "sites": [["Lu", "3a", 0, 0, 0], ["Lu", "3b", 0, 0, 0.5], ["Bi", "18f", 0.0494, 0.257, 0.2058], ["O", "18f", 0.021, 0.1737, 0.869], ["O", "18f", 0.0526, 0.202, 0.3921]], "relaxed_in": "r²SCAN", "starting_structure": "a calculated one from the Materials Project"}, "ground_state": {"method": "r²SCAN", "program": "our DFT code", "energy_above_hull_meV_per_atom": 67, "magnetic_order": "none"}, "notes_on_the_results": {"notes": ["The remaining notes are on the crystal's structure and ground state.", "Without spin–orbit coupling, a wide gap in r²SCAN of an oxide of Bi is typically within about 10% of the measured edge of absorption."]}, "run_times": {"this_property": ["Our DFT code, r²SCAN single point with Bader charges (20 atoms, 128 k-points): 10 s on 16 vCPUs (AMD EPYC)."]}}